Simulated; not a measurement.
{"formula": "NiPt", "space_group": "Cm", "property": "relaxed structure and formation energy", "method": {"name": "r²SCAN", "program": "dft", "known_error": "On magnetic metals in our tests, it missed measured formation enthalpies by 0.08 eV per atom and volumes by 2% on average. Its competing phases and elements may have used any of our builds. Put on one zero, their energies agreed within 0.13 meV per atom in nine of ten, but about one magnetic run in fifty ended in another state."}, "notes": ["The values with spin–orbit coupling rest on a further run, with no atom moved and the spins started along c. All the others leave it out.", "The hull is built from a list of measured and predicted phases of these elements, in the same method. Most of those were relaxed by a learned potential and then loosely by DFT, which in a few left the potential's cell as it was.", "In our tests the cohesive energies of 22 transition metals missed by 0.4 eV per atom on average, and a compound carries its elements' errors in proportion.", "The states at the Fermi level are averaged over about 0.1 eV.", "A label such as Ni1 counts that element's sites, in the structure's order.", "The formation energy is relative to ferromagnetic fcc Ni and fcc Pt.", "r²SCAN can give a metal moments that are too large, or that the real one lacks, and can choose the wrong order."], "caution": "Some of these results are doubtful; see the notes after them.", "values": {"formation_energy_eV_per_atom": -0.092, "energy_above_hull_meV_per_atom": 39, "cohesive_energy_eV_per_atom": 5.26, "band_gap_eV": 0.0, "states_at_fermi_level_per_eV_per_atom": 0.75, "unenhanced_sommerfeld_coefficient_mJ_per_K2_per_mol_of_atoms": 1.76, "density_g_per_cm3": 15.9, "volume_Å3_per_atom": 13.25, "magnetic_order": "ferromagnetic", "kind_of_order_is_decided_in_this_method": true, "net_moment_μB_per_formula_unit": 1.23, "formation_energy_with_spin_orbit_eV_per_atom": -0.084, "band_gap_with_spin_orbit_eV": 0.0, "states_at_fermi_level_with_spin_orbit_per_eV_per_atom": 0.8, "dimensions_of_bonding": 3, "is_polar": true, "nearest_neighbours_Å": {"Ni–Pt": 2.54, "Ni–Ni": 2.58}, "neighbours": {"Ni1": "7 Pt at 2.55 to 2.64 Å and 5 Ni (2 at 2.59, 2 at 2.71 and 1 at 2.77 Å) [cuboctahedron]", "Ni2": "4 Ni (2 at 2.58 and 2 at 2.71 Å) and 8 Pt at 2.61 to 2.77 Å [cuboctahedron]", "Ni3": "5 Pt (1 at 2.54, 2 at 2.59 and 2 at 2.64 Å) and 7 Ni at 2.58 to 2.77 Å [cuboctahedron]", "Pt1": "5 Ni (2 at 2.61, 2 at 2.64 and 1 at 2.73 Å) and 7 Pt (1 at 2.67, 2 at 2.71 and 4 at 2.74 Å) [cuboctahedron]", "Pt2": "8 Ni at 2.54 to 2.75 Å and 4 Pt (2 at 2.71 and 2 at 2.74 Å) [cuboctahedron]", "Pt3": "7 Ni at 2.59 to 2.77 Å and 5 Pt (1 at 2.67, 2 at 2.71 and 2 at 2.74 Å) [cuboctahedron]"}, "lowest_mixture_of_other_formulas": [{"formula": "Ni4Pt3", "space_group": "Immm", "share_of_atoms": 0.636, "formation_energy_eV_per_atom": -0.113, "structure_is_from": "Alexandria"}, {"formula": "Ni3Pt5", "space_group": "P4/mmm", "share_of_atoms": 0.364, "formation_energy_eV_per_atom": -0.125, "structure_is_from": "Alexandria"}], "energy_above_that_mixture_meV_per_atom": 25}, "measured": ["Measured on Pt0.5Ni0.5 (alloy, disordered fcc, Fm-3m): Sommerfeld coefficient 12.81 mJ/(K²·mol of atoms) (polycrystal, disordered, low-temperature specific heat).", "Measured on Pt0.5Ni0.5 (alloy, disordered fcc, Fm-3m): band gap 0 eV (a metal, no gap).", "Measured on NiPt (P4/mmm): formation enthalpy -19 kJ/mol, or -0.096 eV/atom (298 K, calorimetry).", "Measured on NiPt (disordered, Fm-3m): saturation moment per atom 0.25 μB (disordered, vibrating sample magnetometer).", "Measured on Ni0.5Pt0.5 (alloy, Fm-3m): saturation moment per atom 0.22 μB (average moment per atom)."], "structure": {"cell": {"a": 8.807, "b": 2.705, "c": 7.324, "beta": 114.31}, "sites": [["Ni", "2a", 0, 0, 0], ["Ni", "2a", 0.0038, 0, 0.4948], ["Ni", "2a", 0.3452, 0, 0.1724], ["Pt", "2a", 0.344, 0, 0.6644], ["Pt", "2a", 0.6618, 0, 0.3167], ["Pt", "2a", 0.6761, 0, 0.8504]], "relaxed_in": "r²SCAN", "before_relaxation": {"source": "a calculated one from the Alexandria database", "space_group": "Cm", "cell": {"a": 9.632, "b": 2.718, "c": 6.516, "beta": 107.8}, "sites": [["Ni", "2a", 0, 0, 0], ["Ni", "2a", 0.0597, 0, 0.5705], ["Ni", "2a", 0.3921, 0, 0.2561], ["Pt", "2a", 0.3579, 0, 0.6613], ["Pt", "2a", 0.6697, 0, 0.315], ["Pt", "2a", 0.7144, 0, 0.9168]]}}, "notes_on_the_results": {"notes": ["DFT reaches this structure both by itself and after a learned potential has taken the relaxation's first steps. No distortion of lower symmetry was looked for, except any that an order of spins or orbitals brings, so the crystal may be unstable against one.", "The crystal's relaxation moved far from the starting structure.", "The crystal lies 39 meV per atom above another structure of this formula, one from the Materials Project in space group P4/mmm. That structure has a formation energy of −0.132 eV per atom and 13.1 Å³ per atom, and is listed with 2 atoms in its primitive cell. On its own mesh of k-points, that structure's gap is zero in r²SCAN. The Materials Project or the COD lists a sample in that space group."]}, "run_times": {"relaxation_and_ground_state": ["The learned potential PET-OMat, first guess at the structure, which DFT may not use (6 atoms): 10 s on 4 vCPUs (AMD EPYC).", "r²SCAN single point, 23 runs (6 atoms): from 17 s (120 k-points, spin-polarised) to 69 s (576 k-points, spin-polarised, light settings) on 4 vCPUs (AMD EPYC), summing to 16 min.", "r²SCAN single point, 54 runs (spin-polarised): from 16 s (6 atoms, 750 k-points, light settings) to 81 s (12 atoms, 288 k-points, light settings) on 16 vCPUs (AMD EPYC), summing to 29 min.", "r²SCAN relaxation, 15 runs (spin-polarised): from 14 s (6 atoms, 180 k-points, 4 steps) to 73 s (6 atoms, 1,200 k-points, 4 steps) on 16 vCPUs (AMD EPYC), summing to 11 min.", "r²SCAN single point (6 atoms, 576 k-points, spin-polarised, light settings): 2.5 min on 4 vCPUs (AMD EPYC).", "r²SCAN single point (12 atoms, 288 k-points, spin-polarised, light settings): 5.8 min on 16 vCPUs (AMD EPYC).", "r²SCAN single point with band energies, 2 runs (6 atoms, 1,200 k-points, spin-polarised): 47 s (bands at 367 k-points) and 47 s (bands at 366 k-points) on 16 vCPUs (AMD EPYC).", "r²SCAN single point with density of states (6 atoms, 288 k-points, 2,304-point k-mesh for the density of states, spin-polarised): 23 s on 16 vCPUs (AMD EPYC).", "r²SCAN+SOC single point with density of states (6 atoms, 288 k-points, 2,304-point k-mesh for the density of states): 92 s on 16 vCPUs (AMD EPYC).", "Together these used 14 vCPU-hours."]}}